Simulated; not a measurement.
{"formula": "Zr3Al", "space_group": "Pm-3n", "property": "magnetic ground state among collinear orders", "method": {"name": "r²SCAN", "program": "dft", "known_error": "On metals with no moment on V to Ni or in an f shell in our tests, it told rightly whether a magnet has a net moment or is an antiferromagnet in 4 of 7, gave moments to 7 of 18 that have no magnetic order, and made weak magnets' moments several times too large. Its competing phases and elements may have used any of our builds. Put on one zero, their energies agreed within 0.13 meV per atom in nine of ten, but about one magnetic run in fifty ended in another state."}, "notes": ["The moments are spins alone, and a site's is that within a sphere whose radius is about 0.4 of its atom's shortest bond.", "The polarisation is averaged over about 0.1 eV."], "caution": "Some of these results are doubtful; see the notes after them.", "structure": {"cell": {"a": 5.543}, "sites": [["Zr", "6c", 0.25, 0, 0.5], ["Al", "2a", 0, 0, 0]], "relaxed_in": "r²SCAN", "starting_structure": "a calculated one from the Alexandria database"}, "values": {"magnetic_order": "ferromagnetic", "kind_of_order_is_decided_in_this_method": false, "net_moment_μB_per_formula_unit": 0.38, "magnetisation_T": 0.052, "site_moments_μB": {"Zr": 0.06}, "spin_polarisation_at_fermi_level_percent": 36, "list_of_orders": [{"order": "parallel spins", "energy_meV_per_magnetic_atom": 0}, {"order": "no moments", "energy_meV_per_magnetic_atom": 3.3}]}, "ground_state": {"method": "r²SCAN", "program": "dft", "energy_above_hull_meV_per_atom": 53}, "notes_on_the_results": {"notes": ["By their coarse meshes of k-points, the list's energies can be several meV off.", "The crystal lies 53 meV per atom above another structure of this formula, one from the Materials Project in space group Pm-3m.", "The magnetic order is undecided, since the lowest states are too close to rank with confidence. One of them has no moments, and the values are for another. DFT often gives a metal weak moments that the real one lacks, so this one's may not be real.", "No state is clearly lower than this one, of those found from seven collinear starts. The list's distances and energies, per Zr, are from rougher runs with fewer k-points, on the structure relaxed from parallel spins. With the full k-points, and relaxed only where that promised a gain, the best other state lies 2.5 meV per Zr higher. One rougher run, whose opposed spins are slight within the atomic spheres, ended 2.9 meV per Zr above parallel spins, and isn't counted among the other states."]}}